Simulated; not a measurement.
{"formula": "MoO3", "space_group": "Pna2_1", "property": "point defect", "of": {"defect": "Ta on Mo's site"}, "method": {"name": "DD-RSH-CAM supercell at one k-point, with the atoms held where r²SCAN left them after a search in PBEsol, and corrected for its size", "program": "VASP 6.6.1, with our DFT code for the band gap and the permittivities, and pydefect 0.10.1 for the correction", "known_error": "Four deep acceptors' levels were 0.4 to 1.2 eV deeper than measured."}, "notes": ["Charges from +3 to −1 were calculated, in a supercell of 64 atoms whose images lie 10.6 Å apart. There, at one mean-value k-point, away from Γ, VASP relaxed 14 defect structures with PBEsol, and then, with r²SCAN, the best at each charge that the defect held. A relaxation stops, often at its first step in the second functional, once it is predicted to gain under 4 meV more in the first or 8 meV in the second, and that gain is counted. One that runs out of steps may have up to 50 meV left. The size correction (after Kumagai and Oba) uses a static permittivity of 10 to 125 by axis.", "Where Ta has a partly filled d or f shell, its levels are less sure, since its structures and spins are r²SCAN's, and a hybrid too can misplace such a shell.", "Only the nearest neighbours are listed, so longer bonds may be left out.", "The remaining notes are on the crystal's structure and ground state.", "The gap in r²SCAN is typically 20 to 30% too narrow, by our tests."], "caution": "Some of these results are doubtful; see the notes after them.", "structure": {"cell": {"a": 5.587, "b": 5.423, "c": 7.164}, "sites": [["Mo", "4a", 0.0834, 0.006, 0], ["O", "4a", 0.0083, 0.9309, 0.2479], ["O", "4a", 0.1987, 0.2867, 0.4594], ["O", "4a", 0.2512, 0.7711, 0.5362]], "relaxed_in": "r²SCAN", "starting_structure": "a calculated one from the Alexandria database"}, "values": {"host_band_gap_eV": 3.9, "stable_charges": null, "transition_levels": [{"charges": "+2/-1", "above_valence_band_eV": null, "below_conduction_band_eV": null}]}, "ground_state": {"method": "r²SCAN", "program": "our DFT code", "energy_above_hull_meV_per_atom": 0, "magnetic_order": "none"}, "notes_on_the_results": {"notes": ["VASP then ran DD-RSH-CAM on five of the defect's structures and on the perfect cell, with the atoms held. Those are the states that were stable in r²SCAN or might become so, and the hybrid hasn't tested any other charge. The valence-band top is the perfect cell's highest level, moved by r²SCAN's step from its k-point to the true top, and the gap of 3.9 eV is DD-RSH-CAM's by our DFT code. DD-RSH-CAM's share of exact exchange falls from 100% at short range to 19% at long range, which is the inverse of the crystal's electronic permittivity, and is half way between at 0.4 Å. Where a band edge is made of d levels whose shell isn't full, DD-RSH-CAM's gap can be far too wide: by 1 to 3 eV in the monoxides from MnO to NiO (Liu et al., 2020, J. Phys.: Condens. Matter 32, 015502). In our tests it is 0.7 eV too wide in TiO₂, whose shell is empty, and in LiCoO₂, whose cobalt has no moment, it is 6.5 eV where HSE06 gives 4.2.", "The study in r²SCAN has these doubts. The closed shell at a charge of +1 came out unstable beside a stable open one, from whose structure it wasn't started. So a lower form or spin of it may have been missed, and its energy and levels aren't settled. That charge may be the lowest in mid-gap, so the energy there isn't settled. The hybrid ran only on its structures, so a level beside a charge of +1 isn't settled here either.", "As the Fermi level rises through the gap, the defect's charge seems to go from +2 to −1. (+2/−1) isn't settled, and came out 2.22 eV above the valence-band top and 1.68 eV below the conduction-band bottom. It takes more than one electron at once (negative U), and there the charge +1 lies 0.44 eV higher and 0 lies 0.25 eV higher.", "Counting from the valence-band top, the study from r²SCAN's energies, in HSE06's gap of 3.1 eV, has (+3/+2) at 0.02 eV; (+2/−1) at 1.31 eV. That puts (+3/+2) 3.05 eV and (+2/−1) 1.76 eV below HSE06's conduction-band bottom. Not all of that study's levels are settled.", "At a charge of −1, it has 4 O at 1.82 to 1.98 Å, where Mo had 4 O at 1.73 to 1.91 Å. At a charge of +2, with one unpaired electron and 92% of the atoms' spin on two O, it has 6 O at 1.86 to 2.17 Å, where Mo had 4 O at 1.73 to 1.91 Å, and lies 0.7 Å off the site, and one O atom has moved 1.1 Å off its site.", "At a charge of 0, DD-RSH-CAM leaves a force of 2.1 eV/Å, net of any in the perfect cell, on an atom of a localised state that misses being stable by 0.25 eV, so that state might gain up to some tenths of an eV by relaxing."]}, "run_times": {"this_property": ["Our DFT code, r²SCAN DFPT permittivity and Born charges with their ground state (16 atoms, 72 k-points, further k-points of its own for the field's response): 15 s on 16 vCPUs (AMD EPYC).", "Our DFT code, RPA@r²SCAN dielectric matrix at one q-point with its ground state (16 atoms, 2 k-points, 905 empty bands, 150 eV screening cutoff): 15 s on 16 vCPUs (AMD EPYC).", "Our DFT code, DD-RSH-CAM single point (16 atoms, 54 k-points): 57 s on 16 vCPUs (AMD EPYC).", "Our DFT code, DD-RSH-CAM's screened stand-in single point with band energies (16 atoms, 54 k-points, bands at 3 k-points): 1.8 min on 16 vCPUs (AMD EPYC).", "Our DFT code, r²SCAN single point (16 atoms, 48 k-points): 8 s on 4 vCPUs (AMD EPYC).", "Our DFT code, HSE06 single point with band energies (16 atoms, 54 k-points, bands at 3 k-points): 83 s on 16 vCPUs (AMD EPYC).", "Our DFT code, r²SCAN single point with band energies (16 atoms, 96 k-points, bands at 4 k-points): 16 s on 4 vCPUs (AMD EPYC).", "Our DFT code, r²SCAN DFPT Γ-point phonons, permittivity and Born charges with their ground state (16 atoms, 72 k-points, further k-points of its own for the field's response): 51 s on 16 vCPUs (AMD EPYC).", "Our DFT code, r²SCAN DFPT Γ-point phonons with their ground state (16 atoms, 280 k-points): 91 s on 16 vCPUs (AMD EPYC).", "pydefect, finite-size charge corrections, 19 runs: 2 to 4 s each on 4 vCPUs (AMD EPYC), summing to 51 s.", "Its runs, timed or not, include those on the perfect crystal, and the semilocal search for the defect's structures."]}}